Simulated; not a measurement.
{"formula": "VSn4", "space_group": "Im-3m", "property": "optical response and colour of a metal", "method": {"name": "r²SCAN", "program": "dft", "known_error": "In our tests on 21 metals, its reflectance near 633 nm missed the measured one by 4 percentage points in the median, but by 19 to 28 in copper, TiN and AuAl₂, and in an earlier test by 38 in VN."}, "notes": ["The spectrum is that of independent particles, without local fields or spin–orbit coupling. The free electrons' damping isn't calculated, but taken as 0.1 eV. The transitions between bands are smeared by 0.1 eV, and their lifetimes, which would smooth peaks and dips, are left out.", "A reflectance is a flat surface's at normal incidence, and the colour is that of its mirror reflection in daylight. They and ε are means over polarisations. The film is free-standing and has that mean ε, and the sunlight is AM1.5G. The sphere is far smaller than the wavelength, and a value for a range is a mean over photon energy. The dip is the lowest clear local minimum from 390 to 750 nm, and its place is only rough.", "These are the figures of the magnetic order that is given, and can change much with that order. The plasma energy and colour can be far off if the moments are false.", "The lowest plasmon is taken as the first energy at which ε₁ rises through zero with an ε₂ under 2, or under 5 if that zero is sharp. The strongest peak of energy loss can lie far higher. Over 8 eV ε₁ often grazes zero, so the plasmon can be many eV wide, and another zero could have counted. Its energy hasn't been tested against measurement.", "The remaining notes are on the crystal's structure and ground state.", "r²SCAN puts grey tin, the reference for Sn, about 0.1 eV per atom too far below white tin, the metal (against the real difference in Mehl et al., arXiv:2010.07168). So a metal's formation energy can be about 0.1 eV too high for each Sn atom, as our fit to measured intermetallics also finds, with a wide scatter. That changes its energy above the hull only where elemental Sn is a competing phase.", "r²SCAN can give a metal moments that are too large, or that the real one lacks, and can choose the wrong order."], "caution": "The crystal's structure or ground state is in some doubt; see the notes after the results.", "structure": {"cell": {"a": 6.346}, "sites": [["V", "2a", 0, 0, 0], ["Sn", "8c", 0.25, 0.25, 0.25]], "relaxed_in": "r²SCAN", "starting_structure": "a calculated one from the Alexandria database"}, "values": {"unscreened_plasma_energy_of_free_electrons_eV": 3.76, "lowest_plasmon_eV": 14.32, "interband_onset_eV": null, "reflectance_percent": {"450 nm": 59, "550 nm": 53, "633 nm": 62, "650 nm": 64}, "permittivity_at_633_nm": {"ε1": -7.6, "ε2": 21}, "dip_in_reflectance": {"wavelength_nm": 540, "reflectance_percent": 53}, "interband_ε2": {"0.5 eV": 18, "0.75 eV": 46, "1 eV": 68, "1.25 eV": 33, "1.5 eV": 47, "2 eV": 20, "3 eV": 20, "5 eV": 5.3}, "plasmonic_quality_−ε1/ε2_at_633_nm": 0.36, "colour_CIELAB": {"L*": 79, "a*": 7, "b*": -3, "C*": 7}, "sunlight_absorbed_by_an_opaque_piece_percent": 37, "daylight_through_a_10_nm_film_percent": 22, "absorption_of_a_small_sphere_in_water_um2_per_um3": {"400 to 700 nm": 12, "700 to 1350 nm": 3.3}, "mean_interband_ε2_from_800_to_2500_nm": 45}, "ground_state": {"method": "r²SCAN", "program": "dft", "energy_above_hull_meV_per_atom": 81, "magnetic_order": "antiferromagnetic"}, "notes_on_the_results": {"notes": ["The mean ε₁ first rises through zero at 0.53 eV, but with an ε₂ of 25 that is too damped to count as a plasmon. The lowest zero that is sharp, or has little loss, is the plasmon at 14.32 eV.", "Up to 8 eV, the mean ε₂ of the transitions between bands has local peaks of 72 at 1.0 eV and 24 at 2.7 eV. It is already over 1 at 0.3 eV, the lowest energy that is looked at, so no onset is given. A clear window, in which it stays under 1 just above the plasmon, is looked for only where the plasmon lies under 5 eV.", "Between 0.5 and 5 eV, a small sphere of it in water absorbs with its most prominent peak at 4.08 eV, where its cross-section for each volume is 45 μm² per μm³ and ε is −4.6 + 9.6i. By 5 eV that cross-section has risen further, to 84. The sphere's plasmon needs ε₁ near −3.5 and a small ε₂.", "The remaining notes are on the crystal's structure and ground state.", "The crystal's relaxation moved far from the starting structure.", "The crystal's relaxation began in space group I-42m with 5 atoms in the primitive cell, and ended within 0.03 Å of the higher symmetry of space group Im-3m."]}, "run_times": {"this_property": ["r²SCAN single point with independent-particle optics (10 atoms, 360 k-points, 180-point k-mesh for the optics, 151 bands, k·p interpolation between the k-points, spin-polarised): 53 s on 16 vCPUs (AMD EPYC)."]}}